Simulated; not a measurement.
{"formula": "Ba3Ce2UN6", "space_group": "C2/m", "property": "Bader charges", "method": {"name": "r²SCAN, with Bader's analysis of the density", "program": "our DFT code", "known_error": "In our tests on over 100 crystals, our DFT code's and VASP's mean charges of an element differed by 0.01 e in the median, and by about 0.3 e at most, in perchlorates, where our DFT code's match a calculation with all the electrons."}, "notes": ["A Bader charge is not an oxidation state: in a salt it's usually smaller, and in an alloy it also counts how the atoms share the space.", "Our own script averages the atoms' charges, and gives any maximum of the density on a bond between two like atoms of a non-metal or metalloid to those atoms.", "Electrons between the atoms, as in an electride, count as an atom's unless the density has a maximum there.", "The values leave out spin–orbit coupling.", "The remaining notes are on the crystal's structure and ground state.", "r²SCAN leaves the 4f electron of trivalent Ce at the Fermi level, which can make an insulator a metal. A partly filled 4f shell has several states in r²SCAN, and a calculation can end in one that is up to 0.1 eV per atom above the lowest.", "A partly filled 5f shell has several states in r²SCAN, and a calculation can end in one that is up to 0.1 eV per atom above the lowest, with another gap and another ranking of the magnetic orders. In our tests, r²SCAN's volumes for metals with moments on uranium ran from 4% too small to 7% too large. In our tests against measurement, r²SCAN bound U₂N₃ too strongly, by 0.12 to 0.15 eV per atom, though it had UN's formation energy right.", "DFT can miss strong correlation in the 5f bands of uranium, so the real states at the Fermi level may be quite different.", "r²SCAN can give a metal moments that are too large, or that the real one lacks, and can choose the wrong order."], "caution": "The crystal's structure or ground state is in some doubt; see the notes after the results.", "values": {"mean_charges_e": {"Ba": 1.21, "Ce": 1.95, "U": 2.35, "N": -1.65}, "mean_basin_volumes_Å3": {"Ba": 24.8, "Ce": 17.6, "U": 16.5, "N": 15.5}}, "structure": {"cell": {"a": 6.305, "b": 10.909, "c": 6.695, "beta": 108.24}, "sites": [["Ba", "2a", 0, 0, 0], ["Ba", "4g", 0, 0.3316, 0], ["Ce", "4h", 0, 0.1666, 0.5], ["U", "2d", 0, 0.5, 0.5], ["N", "4i", 0.2478, 0, 0.6849], ["N", "8j", 0.2167, 0.3436, 0.6805]], "relaxed_in": "r²SCAN", "starting_structure": "a calculated one from the Alexandria database"}, "ground_state": {"method": "r²SCAN", "program": "our DFT code", "energy_above_hull_meV_per_atom": 0, "magnetic_order": "ferromagnetic", "kind_of_order_is_decided_in_this_method": false}, "notes_on_the_results": {"notes": ["The remaining notes are on the crystal's structure and ground state.", "The ground state's moments on uranium are the spins alone, without the orbital moments that spin–orbit coupling brings. The real moments on uranium, and their order, may be quite different, and in many such metals they vanish.", "The magnetic order is undecided, since the lowest states are too close to rank with confidence."]}, "run_times": {"this_property": ["Our DFT code, r²SCAN single point with Bader charges (12 atoms, 8×8×8 k-mesh, spin-polarised): 2.1 min on 16 vCPUs (Intel Xeon)."]}}